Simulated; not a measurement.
{"series": "Knocking atoms off bare TiN(100), then modified (N replaced by 3 Cl: 4 in the cell, or 5.6 per nm²), along the normal", "what_changes": "the kicked atoms", "about": "These values are gathered from the members' own records, and the series may have further members that aren't given here. A pair of members is compared in the methods that have both. The methods disagree on it if two put it in opposite orders, each by more than any stated margin, and it's otherwise too close to tell if one is within that margin. Signs are counted likewise. A percentage is null where the mean size is within the margin. Agreement between methods doesn't show that they're right.", "quantities": [{"quantity": "the frozen removal energy, in eV", "methods_and_checks": ["In VASP, on few k-points. The energy to take the kicked atoms far away with every atom frozen, theirs and the slab's, as single points on the r²SCAN structure. The slab and the free atoms are each neutral, and each the lowest that a few starting spins led to. The other methods start from r²SCAN's electronic states, and only rVV10 has long-range dispersion. Nothing relaxes, so it's more than a desorption energy. It can't be measured."], "members": [{"member": "Cl from atom 63, with 1 bond to Ti", "note": "Its own record lists doubts.", "r²SCAN": 3.87, "r²SCAN+rVV10": 3.98, "PBEsol": 4.28, "RPBE": 3.67}, {"member": "TiCl₃ from atom 49, with 2 bonds to Cl", "note": "Its own record lists doubts.", "r²SCAN": 2.8, "r²SCAN+rVV10": 3.17, "PBEsol": 3.01, "RPBE": 2.15}], "agreement": {"margin": 0.1, "all methods": {"on_each_member's_sign": {"agree": 2, "disagree": 0}, "on_each_pair's_order": {"agree": 1, "disagree": 0}}, "r²SCAN+rVV10 against r²SCAN": {"on_each_member's_sign": {"agree": 2, "disagree": 0}, "on_each_pair's_order": {"agree": 1, "disagree": 0}, "mean_difference": 0.24, "mean_absolute_difference_as_percent_of_the_mean_size": 7.2, "mean_absolute_difference_in_changes_between_members_as_percent_of_their_mean_size": 24.3}, "PBEsol against r²SCAN": {"on_each_member's_sign": {"agree": 2, "disagree": 0}, "on_each_pair's_order": {"agree": 1, "disagree": 0}, "mean_difference": 0.31, "mean_absolute_difference_as_percent_of_the_mean_size": 9.3, "mean_absolute_difference_in_changes_between_members_as_percent_of_their_mean_size": 18.7}, "RPBE against r²SCAN": {"on_each_member's_sign": {"agree": 2, "disagree": 0}, "on_each_pair's_order": {"agree": 1, "disagree": 0}, "mean_difference": -0.425, "mean_absolute_difference_as_percent_of_the_mean_size": 12.7, "mean_absolute_difference_in_changes_between_members_as_percent_of_their_mean_size": 42.1}}}]}